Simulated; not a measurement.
{"formula": "InCrBr6", "space_group": "C2", "property": "magnetic ordering temperature, exchange couplings and magnons", "method": {"name": "r²SCAN+U+rVV10 (U = 1 eV on Cr) fit to collinear orders' energies, with a classical Monte Carlo", "program": "The DFT code and UppASD 6.0.2", "known_error": "On oxides and fluorides with a U it was mostly too low, and came within a quarter of the measured ordering temperature for 7 of 9 in our first test but only 1 of 11 in a second, where it gave 0.1 to 2 times the measured one, and it was far too high for a ferromagnetic iodide."}, "notes": ["These values belong to the calculated collinear order, which may well not be the real one, and another order would have others.", "The couplings are from the energies of collinear orders, with the relaxed crystal held. 16 runs were made, in cells of up to 32 atoms. The k-meshes have 12 to 24 points.", "The model leaves out anisotropy, which can hold a collinear order against a small gain.", "The Curie–Weiss temperature is much rougher than an ordering temperature, and can have the wrong sign where couplings compete.", "A coupling's neighbours are the number of such pairs that an atom of its first site has, on average.", "With the same couplings, quantum spins S would have mean-field and Curie–Weiss temperatures (S + 1)/S times as large as these classical ones.", "With a U the couplings and magnons may still be too strong. Classical spins order too low, which can hide that in the temperature.", "The remaining notes are on the crystal's structure and ground state.", "In our tests on five chlorides and bromides, the gap in r²SCAN with a U was up to 1.5 eV too narrow.", "r²SCAN+U+rVV10 can choose the wrong magnetic order, or give one to a crystal that really has none."], "caution": "Some of these results are doubtful; see the notes after them.", "structure": {"cell": {"a": 6.56, "b": 11.345, "c": 6.57, "beta": 108.96}, "sites": [["In", "2a", 0, 0, 0], ["Cr", "2a", 0, 0.6669, 0], ["Br", "4c", 0.2268, 0.8242, 0.2419], ["Br", "4c", 0.2345, 0.664, 0.7632], ["Br", "4c", 0.2379, 0.5129, 0.2396]], "relaxed_in": "r²SCAN+U+rVV10 (U = 1 eV on Cr)", "starting_structure": "a calculated one from the Open Quantum Materials Database"}, "values": {"neel_temperature_K": null, "mean_field_temperature_K": null, "curie_weiss_temperature_K": -5.1, "model_keeps_the_order": false, "magnon_bandwidth_meV": null, "mean_spins_with_what_they_induce_μB": {"Cr": 3.0}, "chief_couplings": [{"pair": "Cr–Cr", "distance_Å": 6.56, "neighbours": 2, "spins": "opposed", "J_meV": -0.3}, {"pair": "Cr–Cr", "distance_Å": 6.56, "neighbours": 4, "spins": "half opposed", "J_meV": -0.25}, {"pair": "Cr–Cr", "distance_Å": 6.56, "neighbours": 2, "spins": "parallel", "J_meV": 0.19}, {"pair": "Cr–Cr", "distance_Å": 7.63, "neighbours": 2, "spins": "opposed", "J_meV": -0.11}, {"pair": "Cr–Cr", "distance_Å": 8.49, "neighbours": 4, "spins": "half opposed", "J_meV": 0.03}]}, "ground_state": {"method": "r²SCAN+U+rVV10", "program": "dft", "energy_above_hull_meV_per_atom": 7, "magnetic_order": "antiferromagnetic"}, "notes_on_the_results": {"notes": ["They are fitted to E = −Σ J e·e over pairs of unit vectors, so a positive J favours parallel spins. There are 5 couplings, out to 8.5 Å, which take in those of longer bonds. The fit misses the energies by 0.03 meV per spin, where those energies span 1.6 meV per spin. So large a misfit could hide weak couplings that matter, so the results are rough.", "All of one atom's couplings add up to: Cr +1.21 meV. In such a sum each counts as positive where it favours this order. In the model, parallel spins lie 1.3 meV per spin above this order, with the structure held.", "Cooled in UppASD, the model ends in a spiral or canted state, 0.08 meV per spin below this order. That gain is 12.0% of the cooled state's energy. In that state the Cr–Cr pairs at 6.56 Å that are parallel in this order have a mean cosine of +0.27, and the Cr–Cr pairs at 6.56 Å that are opposed in this order have a mean cosine of −0.54.", "In a classical Monte Carlo (UppASD) the cooled state orders at 3.2 K, against 5.3 K in mean field. Since that state isn't the collinear order that was calculated, neither of its temperatures is given as a value."]}, "run_times": {"this_property": ["r²SCAN+U+rVV10 single point, 14 runs (spin-polarised): from 8 s (16 atoms, 24 k-points) to 33 s (32 atoms, 12 k-points) on 16 vCPUs, summing to 3.9 min.", "r²SCAN+U+rVV10 single point, 2 runs (16 atoms, 18 k-points, spin-polarised): 33 to 36 s each on 4 vCPUs (Intel Xeon).", "UppASD, classical Heisenberg Monte Carlo temperature scan with the model's ground state (2 spins and 14 couplings per cell, supercells of some thousands of spins): 20 s on 16 vCPUs (AMD EPYC).", "Together these used 72 vCPU-minutes."]}}